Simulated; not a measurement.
{"formula": "MgB12", "space_group": "Fm-3m", "property": "refractive index and optical absorption", "method": {"name": "r²SCAN by independent particles, moved to HSE06's gap, without excitons, local fields, phonons or spin–orbit coupling", "program": "dft", "known_error": "In our tests on 54 crystals with direct gaps over 1.2 eV, it missed the refractive index measured below the gap by 3% on average, while Abbe numbers were about a quarter too high, and absorption near the edge was often only half the measured."}, "notes": ["The onsets share the error of HSE06's gap. In our tests on 150 semiconductors to which it gave 1 to 4 eV, HSE06 missed the measured gap by 0.3 eV on average, and was up to about 1 eV too narrow in ionic ones."], "caution": "Some of these results are doubtful; see the notes after them.", "structure": {"cell": {"a": 7.421}, "sites": [["Mg", "4a", 0, 0, 0], ["B", "48i", 0.5, 0.1687, 0.1687]], "relaxed_in": "r²SCAN", "starting_structure": "a calculated one from the Open Quantum Materials Database"}, "values": {"refractive_index_at_long_wavelengths": 3.58, "electronic_permittivity": 12.8, "refractive_index_at_589_nm": 4.54, "abbe_number": null, "onset_of_direct_absorption_at_1_per_μm_eV": 1.92, "onset_above_band_gap_eV": 0.87, "onset_of_direct_absorption_at_10_per_μm_eV": 2.27, "direct_absorption_at_589_nm_per_μm": 5.1, "efficiency_of_an_ideal_solar_cell_0.5_μm_thick_by_direct_absorption_percent": 11.0}, "ground_state": {"method": "r²SCAN", "program": "dft", "energy_above_hull_meV_per_atom": 90, "magnetic_order": "none"}, "notes_on_the_results": {"notes": ["Every transition is moved up by 0.40 eV, which makes the least direct gap 1.91 eV, as in HSE06. The band gap in HSE06 is 1.05 eV, and without phonons nothing is absorbed between the two.", "The transition across r²SCAN's least direct gap, at X, is allowed: its Kane energy 2|p|²/m is 4.52 eV, as a mean over polarisations. That is summed over the 2 transitions within about 0.03 eV of the lowest.", "Up to 9 eV, the mean ε₂, smoothed, has peaks of 18 at 3.9 eV, 14 at 4.7 eV, 11 at 6.1 eV and 9.0 at 7.3 eV.", "Light of 589 nm lies above the direct gap, so the index there is the real part of a complex one, which we haven't tested and which can change fast with the wavelength. The index rises by 0.5503 from 656 to 486 nm, for an Abbe number of 6.4, which doesn't count, since the crystal absorbs at or near those wavelengths.", "Sunlight (AM1.5G) offers 45.5 mA/cm² above the band gap of 1.05 eV, of which a film 500 nm thick on a mirror, with no reflection at its front, absorbs 16.3 by direct transitions. With only the radiative loss of a perfect absorber with that gap, a film's efficiency would be 11.0%. With so indirect a gap a real film also absorbs with a phonon's help, as silicon does, and could be far more efficient.", "The remaining notes are on the crystal's structure and ground state.", "At its size, the gap in r²SCAN is typically 20 to 40% too narrow, by our tests, and can be under half the real one."]}, "run_times": {"this_property": ["HSE06 single point with band energies (13 atoms, 5×5×5 k-mesh, bands at 3 k-points): 12 s on 16 vCPUs (AMD EPYC).", "r²SCAN single point with independent-particle optics, 2 runs (13 atoms, 7×7×7 k-mesh): 4 s (1 k-point for the optics, 17 empty bands) and 23 s (29 empty bands) on 4 vCPUs (AMD EPYC).", "Together these used 5.0 vCPU-minutes."]}}